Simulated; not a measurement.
{"formula": "Ge4SeS3", "space_group": "P-1", "property": "a dopant's or impurity's charge states, levels and formation energy", "of": {"defect": "Si on S's site", "site": ["S", "2i", 0.2966, 0.8087, 0.8512]}, "series": ["Guests on S's site in Ge4SeS3 (P-1)", "Si on S's site in different crystals"], "results": {"r²SCAN+rVV10": {"method": {"name": "r²SCAN+rVV10 supercell at one k-point, searched from several starting structures in PBEsol, corrected for its size, and set against HSE06's band edges, with the energies of the states that are stable or nearly so from a larger supercell of 144 atoms at four k-points", "program": "VASP 6.6.1 for the supercells and the alignment of the band edges, and our DFT code for the host's permittivities, gap in HSE06 and competing phases, with our own scripts for the search, the relaxations and the size correction", "known_error": "As it's run here, against 16 measured levels of s and p elements on a site (12 in Si or Ge), this method was 0.09 eV off on average, or 7% of the gap (34% at worst), where guessing mid-gap is 31% off. That passed our mark. It gave no value for 2 more. The tests of the method as it's run here weren't blind: the calculation, and our rules for which values count, were refined after results on those cases had been seen, though nothing was fitted to them. Formation energies were checked only for 8 interstitial 3d metals in Si, and were 0.43 eV (16%) from measured ones on average, and mostly too low.", "formation_energies": "They are VASP's, all raised by 0.05 eV, which is our DFT code's difference from it on single points at a charge of −2, each with its own elements. That is because VASP's PAW files here are lighter."}, "values": {"host_band_gap_in_HSE06_eV": 1.62, "stable_charges": [4, 2, 0, -1, -2], "further_charges_may_be_stable": true, "transition_levels": [{"charges": "+4/+2", "above_valence_band_eV": 0.07, "below_conduction_band_eV": 1.55}, {"charges": "+2/0", "above_valence_band_eV": 0.28, "below_conduction_band_eV": 1.34}, {"charges": "0/-1", "above_valence_band_eV": 0.59, "below_conduction_band_eV": 1.02}, {"charges": "-1/-2", "above_valence_band_eV": 0.64, "below_conduction_band_eV": 0.98}], "formation_energy_with_fermi_level_at_valence_band_top_eV": {"+4": 2.53, "+3": 2.69, "+2": 2.66, "+1": 3.04, "0": 3.21, "-1": 3.81, "-2": 4.44}, "formation_energy_with_fermi_level_in_mid_gap_eV": 2.83, "growth_for_these_energies": {"favours_the_defect": "most", "chemical_potentials_from_elements_at_0_K_eV": {"Si": -1.06, "S": -0.6}, "in_equilibrium_with": ["the phases into which the crystal would decompose, in its place", "elemental Ge", "solid GeS₂ from the Materials Project", "solid GeSiS₄ from Alexandria"]}, "unpaired_electrons": {"+4": 0, "+2": 0, "0": 0, "-1": 1, "-2": 0}, "capture_of_a_carrier": {"check_of_the_relaxation_energy": {"method": "r²SCAN+rVV10 in VASP, on its own structures, corrected for each cell's size", "in_144_atoms_with_four_k_points_eV": 0.19}, "charge_before": -1, "captures": "electron", "zero_phonon_line_eV": 0.98, "mean_phonon_energy_meV": 26, "huang_rhys_factor": 8.6, "classical_barrier_to_nonradiative_capture_eV": 0.64, "emission_peak_if_radiative_eV": 0.76, "emission_width_at_300_K_eV": 0.26}}, "bader_charges": {"method": "Bader's partition of r²SCAN+rVV10's density in our DFT code, on VASP's structures and spins, in units of e. They are usually much smaller than formal charges.", "by_the_cell's_charge": {"+4": {"guest": 0.86, "atom_that_it_replaces": -0.86, "nearest_neighbours": [{"element": "Ge", "count": 3, "mean_charge": 0.8, "in_the_perfect_crystal": 0.82}, {"element": "S", "count": 2, "mean_charge": -0.9, "in_the_perfect_crystal": -0.86}]}, "+2": {"guest": 0.81, "atom_that_it_replaces": -0.86, "nearest_neighbours": [{"element": "Ge", "count": 2, "mean_charge": 0.62, "in_the_perfect_crystal": 0.83}, {"element": "Se", "count": 1, "in_the_perfect_crystal": -0.68}, {"element": "S", "count": 1, "mean_charge": -1.02, "in_the_perfect_crystal": -0.86}]}, "0": {"atom_that_it_replaces": -0.86, "nearest_neighbours": [{"element": "Ge", "count": 3, "mean_charge": 0.5, "in_the_perfect_crystal": 0.82}, {"element": "Se", "count": 1, "mean_charge": -0.75, "in_the_perfect_crystal": -0.68}]}, "−1": {"guest": -0.04, "atom_that_it_replaces": -0.86, "nearest_neighbours": [{"element": "Ge", "count": 4, "mean_charge": 0.5, "in_the_perfect_crystal": 0.83}]}, "−2": {"guest": -0.12, "atom_that_it_replaces": -0.86, "nearest_neighbours": [{"element": "Ge", "count": 4, "mean_charge": 0.44, "in_the_perfect_crystal": 0.83}]}}}, "second_code": {"method": "Our DFT code repeated the stable states in r²SCAN+rVV10 as single points on VASP's structures and spins, with its own PAW files and its own energies of the elements. It then searched each for a lower electronic state, with the spin free and the atoms held. The structures, the band edges, any change in a larger supercell and any hydrogen-like estimate are taken from the first calculation, so those aren't checked.", "levels_above_valence_band": {"(+4/+2)": {"VASP_eV": 0.07, "dft_eV": 0.06, "difference_as_percent_of_the_gap": -0.2}, "(+2/0)": {"VASP_eV": 0.28, "dft_eV": 0.28, "difference_as_percent_of_the_gap": 0.0}, "(0/−1)": {"VASP_eV": 0.59, "dft_eV": 0.59, "difference_as_percent_of_the_gap": 0.1}, "(−1/−2)": {"VASP_eV": 0.64, "dft_eV": 0.65, "difference_as_percent_of_the_gap": 1.0}}, "formation_energy_from_the_elements_in_mid_gap": {"VASP_eV": 2.32, "dft_eV": 2.37, "difference_as_percent": 2.2}, "search_by_charge": {"+4": "It found no state more than 0.05 eV lower.", "+2": "It found no state more than 0.05 eV lower.", "0": "It found no state more than 0.05 eV lower.", "−1": "It found no state more than 0.05 eV lower.", "−2": "It found no state more than 0.05 eV lower."}}, "g0w0": {"method": "Our DFT code ran G₀W₀ from r²SCAN, without spin–orbit coupling, on the host's own cell, with a k-mesh of 3×3×2, and on the defect's closed shells, with the supercell's 64 sites and one k-point. A closed shell's quasiparticle gives the level with the atoms held, and our own code corrects that for the cell's size, taking its charge as a point. VASP's energy of the relaxation that follows is added where an electron leaves, and subtracted where one arrives. A level that takes several electrons at once is the mean of its steps. These levels weren't converged in the cell's size or checked against measurements, and a d or f level can depend strongly on the functional from which G₀W₀ starts.", "host's_gap_eV": 1.77, "levels": {"(+4/+2)": {"r²SCAN+rVV10's_level_as_percent_of_HSE06's_gap": 4, "G₀W₀'s_level_above_its_valence_band_eV": 0.08, "as_percent_of_its_gap": 5, "steps": [{"from_charge": 4, "to_charge": 3, "G₀W₀'s_level_with_the_atoms_held_eV": 0.61, "r²SCAN+rVV10's_relaxation_energy_eV": 0.4, "change_in_a_larger_supercell_eV": 0.02}, {"from_charge": 2, "to_charge": 3, "G₀W₀'s_level_with_the_atoms_held_eV": -0.32, "r²SCAN+rVV10's_relaxation_energy_eV": 0.29, "change_in_a_larger_supercell_eV": -0.04}]}}}}, "HSE06": {"method": {"name": "HSE06 supercell at one k-point, with the atoms relaxed from where r²SCAN+rVV10 left them after a search in PBEsol, and corrected for its size, with r²SCAN+rVV10's changes of energy in a larger supercell of 144 atoms at four k-points", "program": "Our DFT code, after the semilocal runs in VASP 6.6.1, with our own scripts for the search, the relaxations and the size correction", "known_error": "As it's run here, against 18 measured levels of s and p elements on a site (13 in Si or Ge), this method was 0.08 eV off on average, or 9% of the gap (36% at worst), and mostly too high, where guessing mid-gap is 32% off. That passed our mark. The tests of the method as it's run here weren't blind: the calculation, and our rules for which values count, were refined after results on those cases had been seen, though nothing was fitted to them."}, "values": {"host_band_gap_eV": 1.64, "stable_charges": [4, 2, 1, 0, -2], "further_charges_may_be_stable": true, "transition_levels": [{"charges": "+4/+2", "above_valence_band_eV": 0.11, "below_conduction_band_eV": 1.53}, {"charges": "+2/+1", "above_valence_band_eV": 0.33, "below_conduction_band_eV": 1.31}, {"charges": "+1/0", "above_valence_band_eV": 0.36, "below_conduction_band_eV": 1.27}, {"charges": "0/-2", "above_valence_band_eV": 0.69, "below_conduction_band_eV": 0.95}]}}, "DD-RSH-CAM": {"method": {"name": "DD-RSH-CAM supercell at one k-point, with the atoms relaxed from where r²SCAN+rVV10 left them after a search in PBEsol, and corrected for its size, with r²SCAN+rVV10's changes of energy in a larger supercell of 144 atoms at four k-points", "program": "Our DFT code, after the semilocal runs in VASP 6.6.1, with our own scripts for the search, the relaxations and the size correction", "known_error": "As it's run here, against 16 measured levels of s and p elements on a site (13 in Si or Ge), this method was 0.10 eV off on average, or 10% of the gap (42% at worst), and mostly too high, where guessing mid-gap is 31% off. That passed our mark. It gave no value for 2 more. The tests of the method as it's run here weren't blind: the calculation, and our rules for which values count, were refined after results on those cases had been seen, though nothing was fitted to them."}, "values": {"host_band_gap_eV": 1.57, "stable_charges": null, "transition_levels": [{"charges": "+4/+2", "above_valence_band_eV": 0.14, "below_conduction_band_eV": 1.43}, {"charges": "+2/+1", "above_valence_band_eV": null, "below_conduction_band_eV": null}, {"charges": "+1/0", "above_valence_band_eV": null, "below_conduction_band_eV": null}, {"charges": "0/-2", "above_valence_band_eV": 0.69, "below_conduction_band_eV": 0.88}]}}}, "formation_energy_from_the_elements_in_mid_gap": {"about": "The guest comes from its element at 0 K, and any atom that it replaces returns to its own, so no compound limits their chemical potentials. The Fermi level is in the middle of HSE06's gap, and each method has its own lowest charge there. The elements have r²SCAN's structures and magnetic orders in each method, but for weak moments and moves worth under 0.05 eV, and any change that r²SCAN found in a larger supercell is added in each. Unless it's noted otherwise, the r²SCAN and rev-vdW-DF2 values are VASP's, shifted by our DFT code's difference from it on single points in r²SCAN. The HSE06 value comes from the same code and supercells as its levels, with no dispersion forces. The rev-vdW-DF2 value comes from single points in VASP on r²SCAN's structures and spins, at each charge within 0.5 eV of the lowest in r²SCAN. HSE06's and rev-vdW-DF2's formation energies haven't been checked against measurements.", "r²SCAN+rVV10": {"program": "VASP, shifted towards our DFT code", "charge": -2, "energy_eV": 2.37}, "HSE06": {"program": "our DFT code", "charge": -2, "energy_eV": 2.37, "by_charge_with_fermi_level_at_valence_band_top_eV": {"+4": 1.72, "+2": 1.94, "+1": 2.27, "0": 2.63, "−2": 4.01}}, "rev-vdW-DF2": {"program": "VASP, shifted towards our DFT code", "charge": -2, "energy_eV": 2.4}, "agreement": {"on_the_sign": "they agree", "spread_eV": 0.03, "spread_as_percent_of_the_mean_size": 1}}, "explaining_quantities": {"about": "These are for the first supercell, and the charges that came out stable, except those whose energy is only an estimate. Each functional relaxes from the last one's structure, and stops once it's predicted to gain under 8 meV more (16 in r²SCAN, after its first step), so distances may be a few hundredths of an Å off its own minimum, or still the last one's. One k-point can split bonds that should be equal, by as much as 6% for a soft centre in a narrow gap, and so a splitting of that size doesn't show a real distortion. A guest's move off its site may be false too. Orbitals are Kohn–Sham ones at the supercell's one k-point, which misses the band edges, and count from that functional's own valence-band top with no correction for the cell's charge, so they aren't transition levels. The nearest atoms needn't all be bonded.", "host_band_edges_on_r²SCAN+rVV10's_structure_with_the_mean_potentials_aligned": {"r²SCAN+rVV10": {"valence_band_top_eV": 0.0, "conduction_band_bottom_eV": 1.24}, "HSE06": {"valence_band_top_eV": -0.19, "conduction_band_bottom_eV": 1.43}}, "host_static_permittivity_in_r²SCAN_principal_values": [16.8, 17.2, 20.9], "r²SCAN+rVV10": {"moments_and_shares": "within VASP's atomic spheres", "nearest_atoms_of_the_replaced_atom_Å": {"Ge": [2.44, 2.44, 2.44]}, "by_charge": {"+4": {"nearest_atoms_Å": {"S": [2.4, 2.43], "Ge": [2.45, 2.63, 2.69]}, "guest_off_its_site_Å": 2.02, "largest_move_of_a_host_atom_Å": 0.8, "the_cell's_moment_μB": 0, "highest_filled_orbital": {"eV": -0.28, "percent_on_the_guest": 4}, "lowest_empty_orbital": {"eV": 0.84, "percent_on_the_guest": 6}}, "+2": {"nearest_atoms_Å": {"S": [2.26], "Se": [2.42], "Ge": [2.47, 2.63]}, "guest_off_its_site_Å": 0.93, "largest_move_of_a_host_atom_Å": 0.93, "the_cell's_moment_μB": 0, "highest_filled_orbital": {"eV": -0.07, "percent_on_the_guest": 7}, "lowest_empty_orbital": {"eV": 1.2, "percent_on_the_guest": 5}}, "0": {"nearest_atoms_Å": {"Ge": [2.43, 2.47, 2.49], "Se": [2.5]}, "guest_off_its_site_Å": 0.66, "largest_move_of_a_host_atom_Å": 0.91, "the_cell's_moment_μB": 0, "highest_filled_orbital": {"eV": 0.1, "percent_on_the_guest": 7}, "lowest_empty_orbital": {"eV": 1.27, "percent_on_the_guest": 7}}, "-1": {"nearest_atoms_Å": {"Ge": [2.45, 2.45, 2.5, 2.5]}, "guest_off_its_site_Å": 0.15, "largest_move_of_a_host_atom_Å": 0.73, "the_cell's_moment_μB": 1, "moment_on_the_guest_μB": 0.09, "highest_filled_orbital": {"eV": 0.1, "percent_on_the_guest": 9}, "lowest_empty_orbital": {"eV": 0.45, "percent_on_the_guest": 11}}, "-2": {"nearest_atoms_Å": {"Ge": [2.45, 2.46, 2.46, 2.48]}, "guest_off_its_site_Å": 0.11, "largest_move_of_a_host_atom_Å": 0.78, "the_cell's_moment_μB": 0, "highest_filled_orbital": {"eV": 0.2, "percent_on_the_guest": 10}, "lowest_empty_orbital": {"eV": 1.33, "percent_on_the_guest": 0}}}}, "HSE06": {"moments_and_shares": "Hirshfeld's and Voronoi's, in our DFT code", "nearest_atoms_of_the_replaced_atom_Å": {"Ge": [2.43, 2.43, 2.44]}, "by_charge": {"+4": {"nearest_atoms_Å": {"S": [2.39, 2.42], "Ge": [2.42, 2.65, 2.71]}, "guest_off_its_site_Å": 2.06, "largest_move_of_a_host_atom_Å": 0.8, "the_cell's_moment_μB": 0, "highest_filled_orbital": {"eV": -0.25, "percent_on_the_guest": 6}, "lowest_empty_orbital": {"eV": 1.24, "percent_on_the_guest": 10}}, "+2": {"nearest_atoms_Å": {"S": [2.24], "Se": [2.41], "Ge": [2.46, 2.64]}, "guest_off_its_site_Å": 0.93, "largest_move_of_a_host_atom_Å": 0.93, "the_cell's_moment_μB": 0, "highest_filled_orbital": {"eV": -0.03, "percent_on_the_guest": 10}, "lowest_empty_orbital": {"eV": 1.63, "percent_on_the_guest": 6}}, "+1": {"nearest_atoms_Å": {"Se": [2.43], "Ge": [2.45, 2.48, 2.5]}, "guest_off_its_site_Å": 0.82, "largest_move_of_a_host_atom_Å": 0.99, "the_cell's_moment_μB": 1, "moment_on_the_guest_μB": 0.09, "highest_filled_orbital": {"eV": 0.15, "percent_on_the_guest": 9}, "lowest_empty_orbital": {"eV": 0.7, "percent_on_the_guest": 10}}, "0": {"nearest_atoms_Å": {"Ge": [2.44, 2.47, 2.5], "Se": [2.48]}, "guest_off_its_site_Å": 0.66, "largest_move_of_a_host_atom_Å": 0.91, "the_cell's_moment_μB": 0, "highest_filled_orbital": {"eV": 0.15, "percent_on_the_guest": 10}, "lowest_empty_orbital": {"eV": 1.69, "percent_on_the_guest": 6}}, "-2": {"nearest_atoms_Å": {"Ge": [2.45, 2.46, 2.46, 2.51]}, "guest_off_its_site_Å": 0.11, "largest_move_of_a_host_atom_Å": 0.77, "the_cell's_moment_μB": 0, "highest_filled_orbital": {"eV": 0.21, "percent_on_the_guest": 14}, "lowest_empty_orbital": {"eV": 1.73, "percent_on_the_guest": 1}}}}, "DD-RSH-CAM": {"moments_and_shares": "Hirshfeld's and Voronoi's, in our DFT code", "nearest_atoms_of_the_replaced_atom_Å": {"Ge": [2.44, 2.44, 2.44]}, "by_charge": {"+4": {"is_settled": false, "nearest_atoms_Å": {"S": [2.39, 2.42], "Ge": [2.43, 2.65, 2.71]}, "guest_off_its_site_Å": 2.05, "largest_move_of_a_host_atom_Å": 0.8, "the_cell's_moment_μB": 0, "highest_filled_orbital": {"eV": -0.24, "percent_on_the_guest": 6}, "lowest_empty_orbital": {"eV": 1.26, "percent_on_the_guest": 9}}, "+2": {"is_settled": false, "nearest_atoms_Å": {"S": [2.24], "Se": [2.41], "Ge": [2.47, 2.64]}, "guest_off_its_site_Å": 0.94, "largest_move_of_a_host_atom_Å": 0.93, "the_cell's_moment_μB": 0, "highest_filled_orbital": {"eV": -0.03, "percent_on_the_guest": 10}, "lowest_empty_orbital": {"eV": 1.6, "percent_on_the_guest": 6}}, "+1": {"is_settled": false, "nearest_atoms_Å": {"Se": [2.43], "Ge": [2.46, 2.49, 2.51]}, "guest_off_its_site_Å": 0.82, "largest_move_of_a_host_atom_Å": 0.99, "the_cell's_moment_μB": 1, "moment_on_the_guest_μB": 0.09, "highest_filled_orbital": {"eV": 0.15, "percent_on_the_guest": 8}, "lowest_empty_orbital": {"eV": 0.74, "percent_on_the_guest": 10}}, "0": {"is_settled": false, "nearest_atoms_Å": {"Ge": [2.45, 2.48, 2.51], "Se": [2.49]}, "guest_off_its_site_Å": 0.65, "largest_move_of_a_host_atom_Å": 0.92, "the_cell's_moment_μB": 0, "highest_filled_orbital": {"eV": 0.15, "percent_on_the_guest": 10}, "lowest_empty_orbital": {"eV": 1.65, "percent_on_the_guest": 5}}, "-2": {"is_settled": false, "nearest_atoms_Å": {"Ge": [2.46, 2.47, 2.47, 2.52]}, "guest_off_its_site_Å": 0.11, "largest_move_of_a_host_atom_Å": 0.76, "the_cell's_moment_μB": 0, "highest_filled_orbital": {"eV": 0.21, "percent_on_the_guest": 14}, "lowest_empty_orbital": {"eV": 1.68, "percent_on_the_guest": 1}}}}}, "structure": {"host": {"relaxed_in": "r²SCAN+rVV10", "relaxed_by": "our DFT code", "cell": {"a": 5.773, "b": 5.773, "c": 11.269, "alpha": 101.96, "beta": 101.63, "gamma": 101.46}, "sites": [["Ge", "2i", 0.1141, 0.2519, 0.1172], ["Ge", "2i", 0.2436, 0.6238, 0.6297], ["Ge", "2i", 0.2426, 0.8629, 0.371], ["Ge", "2i", 0.3783, 0.2491, 0.8775], ["Se", "2i", 0.299, 0.2985, 0.3499], ["S", "2i", 0.1939, 0.2135, 0.657], ["S", "2i", 0.2077, 0.6946, 0.1495], ["S", "2i", 0.2966, 0.8087, 0.8512]], "starting_structure": "an ordered model of a disordered alloy, made by putting other elements into a structure from the Materials Project or the Crystallography Open Database and relaxing it with the learned potential PET-OMat"}, "defect_in_r²SCAN+rVV10": {"supercell_vectors_Å": [[2.353, -11.303, 0.0], [-11.546, -0.059, -0.001], [-3.515, 2.827, -10.665]], "the_16_nearest_atoms_from_the_guest_by_charge_Å": {"+4": [["S", 1.9, 0.53, 1.37], ["S", -0.17, -1.97, 1.4], ["Ge", -1.54, 1.23, 1.45], ["Ge", -1.93, -1.15, -1.38], ["Ge", 0.68, 2.15, -1.47], ["Ge", 2.31, -1.91, 1.24], ["S", -2.67, 2.15, -1.69], ["Se", -0.94, 0.75, 3.74], ["S", -3.74, 0.64, 1.45], ["S", -1.46, 3.51, 1.46], ["S", -1.49, -3.44, -1.68], ["S", 3.03, 2.24, -1.67], ["Ge", 0.99, 3.86, 1.18], ["Ge", -3.59, -1.82, 1.19], ["Se", -1.91, -0.69, -3.8], ["Ge", 1.59, 1.1, 3.86]], "+2": [["S", 0.87, -1.89, -0.87], ["Se", -1.93, 0.27, -1.43], ["Ge", -1.6, -0.54, 1.81], ["Ge", 0.54, 2.49, 0.64], ["Ge", 1.42, -0.08, -2.52], ["S", -1.85, -2.74, 0.86], ["Ge", -1.4, -2.81, -1.5], ["S", -0.04, 3.27, -1.58], ["Ge", 1.86, -3.11, 1.44], ["Ge", -2.37, 2.78, -1.76], ["Se", 3.72, 0.23, -1.59], ["S", -0.42, -1.35, 3.82], ["Ge", 4.03, -0.15, 0.98], ["Ge", 1.99, -0.85, 3.55], ["S", 2.89, 2.98, 0.54], ["S", -2.83, 3.06, 0.62]], "0": [["Ge", -1.62, -0.94, 1.55], ["Ge", 1.03, -0.59, -2.16], ["Ge", 0.23, 2.4, 0.63], ["Se", -2.02, -0.1, -1.46], ["S", -0.24, 2.9, -1.69], ["Ge", 1.5, -3.23, 0.57], ["S", 1.04, -2.96, -1.79], ["S", -1.77, -3.15, 0.5], ["S", 2.68, 2.66, 0.38], ["Se", 3.53, -0.18, -1.77], ["Ge", -2.54, 2.35, -1.95], ["Ge", 3.89, -0.54, 0.73], ["Ge", -1.74, 1.56, 3.25], ["S", -0.48, -1.78, 3.6], ["Ge", -1.38, -3.29, -1.93], ["S", -3.01, 2.7, 0.42]], "-1": [["Ge", -2.36, -0.59, 0.2], ["Ge", -0.1, 2.45, 0.16], ["Ge", 0.27, -0.42, -2.45], ["Ge", 1.04, -0.92, 2.08], ["Ge", 3.32, -0.39, 0.15], ["Ge", 0.95, -3.2, 0.05], ["S", 1.15, 1.38, 2.99], ["S", -1.18, -1.56, 2.96], ["S", 2.27, 2.85, -0.16], ["S", -0.65, 2.84, -2.19], ["Se", 2.81, -0.03, -2.32], ["S", 0.46, -2.83, -2.29], ["Se", -2.94, -0.13, -2.23], ["S", -2.38, -2.94, -0.18], ["Ge", -2.23, 1.69, 2.67], ["S", 3.34, -2.8, -0.19]], "-2": [["Ge", -2.39, -0.45, 0.31], ["Ge", 0.35, -0.4, -2.4], ["Ge", -0.07, 2.45, 0.21], ["Ge", 1.05, -0.89, 2.07], ["Ge", 0.95, -3.14, 0.05], ["Ge", 3.27, -0.33, 0.11], ["S", 1.18, 1.42, 3.02], ["S", -1.2, -1.55, 3.0], ["S", -0.6, 2.86, -2.15], ["Se", -2.91, -0.1, -2.2], ["S", 0.48, -2.82, -2.28], ["S", 2.34, 2.86, -0.14], ["S", -2.35, -2.89, -0.13], ["Se", 2.89, -0.02, -2.36], ["Ge", -2.2, 1.69, 2.69], ["S", 3.34, -2.75, -0.16]]}}}, "notes": {"on all the methods": ["Charges from +4 to −2 were calculated, in a supercell of 64 atoms whose images lie 11.5 Å apart. There, at one mean-value k-point, away from Γ, VASP relaxed 241 defect structures with PBEsol, and then, with r²SCAN+rVV10, the best at each charge that the defect held. A relaxation stops, often at its first step in the second functional, once it is predicted to gain under 4 meV more in the first or 8 meV in the second (16 after its first step), and that gain is counted. One that runs out of steps may have up to 50 meV left. The size correction (after Kumagai and Oba) uses a static permittivity of 17 to 21 by axis. Of the structures in PBEsol, 76 began from random distortions on the reported site, at charges of +4, +3, +2, +1, 0, −1 and −2, and eight of these came to no usable end. Where PBEsol left other forms near the best there, the lowest few were relaxed in r²SCAN+rVV10 too. Last, 13 in PBEsol began from the best structure of a nearby charge. That stage, with its finds carried to nearby charges, lowered the first supercell's own state by 0.13 eV at +4 and 0.21 eV at +3. Since the first supercell's size can decide between close structures, one more of them, at a charge of +2, was relaxed in r²SCAN+rVV10 in a larger one too. No clearly lower state came of that. Each of three sites of S had its own search through the charges. The numbers here are for the site S3, on which the defect costs least in r²SCAN+rVV10, to within 0.05 eV, at a charge of 0.", "The levels on the other sites are only for information, and are from r²SCAN+rVV10's energies in the first supercell, counted from HSE06's valence-band top. On S1 it costs 0.04 eV less in mid-gap, and has (+2/+1) at 0.21 eV; (+1/0) at 0.22 eV; (0/−1) at 0.62 eV; (−1/−2) at 0.63 eV. On S2 it costs 0.04 eV less in mid-gap, and has (+2/0) at 0.30 eV; (0/−2) at 0.61 eV.", "No charge more positive than +4 was calculated, though it may reach one, so a level may be missing, and the formation energy too high.", "At a charge of +4 it has moved so far that it is really an interstitial beside a vacancy.", "Only the nearest neighbours are listed, so longer bonds may be left out.", "An element's sites are numbered in the order in which the structure lists them.", "Every value leaves out spin–orbit coupling, which in r²SCAN+rVV10 hardly changes the host's gap.", "The host was relaxed with its symmetry kept. On a coarser k-mesh that both codes took, VASP's gap with the supercell's PAW files differs from our DFT code's in HSE06 by +0.005 eV (+0.3%), and in DD-RSH-CAM by +0.045 eV (+2.9%). The conduction-band bottom is set by our DFT code's gap, so depths below it from VASP's cells would change by as much against VASP's own.", "DD-RSH-CAM's share of exact exchange comes from the electronic permittivity in r²SCAN, and wasn't made self-consistent. Fitted to the screening in the random-phase approximation on r²SCAN's bands, its inverse range is 1.26 Å⁻¹.", "The search can still miss a lower structure. In 91 settled defects of a random sample, twelve further random starting structures at each charge that they held lowered the least energy at some Fermi level by over 0.1 eV in 11, in r²SCAN's first supercell. The median of those falls was 0.4 eV (17% of the gap), and the largest 1.9 eV. Counting unstable charges too, 27 of 424 states fell by over 0.1 eV. This record's values include no such further random structures.", "At a charge of +4 and +3, the stage with random starts replaced the search's earlier state, for a gain of under 0.5 eV. That earlier state didn't go on to any larger supercell or hybrid, where it could be the lower. ", "To scale any error here, 0.1 eV is 6.2% of this crystal's gap in HSE06. The tests and other runs of ours that the methods' notes cite mostly used earlier builds of the programs."], "on r²SCAN+rVV10": ["Aligned by the mean electrostatic potential, HSE06's valence-band top lies 0.19 eV below r²SCAN+rVV10's, and its conduction-band bottom 0.19 eV above r²SCAN+rVV10's, whose gap is 1.24 eV with the supercell's settings. Unless it is said below, a deep level stays put while those edges move, so its depth changes by that edge's shift.", "With r²SCAN+rVV10, VASP also relaxed the states that are stable or nearly so in a larger supercell, of 144 atoms whose images lie 15.3 Å apart, and corrected them likewise. That changed their energies by +0.10 eV at +4, +0.12 eV at +3, +0.09 eV at +2, +0.09 eV at +1, +0.11 eV at 0, +0.05 eV at −1 and −0.03 eV at −2. In that cell they and the perfect crystal were last relaxed with four k-points in place of one, which by itself changed their energies by up to 0.08 eV, except that a state with a trapped or a widely spread carrier kept one, and takes that change from a state without it. The results include those changes, while the structures and the relaxation that follows a capture are the first cell's. Any other charge takes the change of the nearest one that was repeated. Counting from the valence-band top, the first cell alone gave (+4/+2) at 0.07 eV; (+2/0) at 0.27 eV; (0/−1) at 0.65 eV; (−1/−2) at 0.71 eV.", "The level (+4/+2) takes more than one electron at once, but there the charge +3 lies 0.09 eV higher, so near that a negative U isn't shown. The level (+2/0) takes more than one electron at once, but there the charge +1 lies 0.10 eV higher, so near that a negative U isn't shown.", "At a charge of −2, it has 4 Ge at 2.45 to 2.48 Å, where S had 3 Ge at 2.43 Å, and one Ge atom has moved 0.8 Å towards the defect's site. At a charge of −1, with one unpaired electron and 35% of the atoms' spin on one Ge and one Si, it has 4 Ge at 2.45 to 2.50 Å, where S had 3 Ge at 2.43 Å, and one Ge atom has moved 0.7 Å towards the defect's site. At a charge of 0, it has 3 Ge at 2.43 to 2.49 Å and 1 Se at 2.50 Å, where S had 3 Ge at 2.43 Å, and lies 0.7 Å off the site, and one Ge atom has moved 0.9 Å off its site. At a charge of +2, it has 1 S at 2.26 Å, 1 Se at 2.42 Å and 2 Ge at 2.47 to 2.63 Å, where S had 3 Ge at 2.43 Å (of which 1 Ge is now 2.89 Å away), and lies 0.9 Å off the site, and one S atom has moved 0.9 Å towards the defect's site. At a charge of +4, it has 2 S at 2.40 to 2.43 Å and 3 Ge at 2.45 to 2.69 Å, where S had 3 Ge at 2.43 Å (of which 1 Ge is now 5.18 Å away), and lies 2.0 Å off the site, and one Ge atom has moved 0.8 Å away from the defect's site.", "These energies put the crystal 27 meV per atom above its competing phases of other formulas, which is within the functional's error, so it is taken as level with them, which narrows the chemical potentials' range or fixes them.", "At a charge of −1 the defect can capture an electron from the conduction-band bottom, which frees 0.98 eV. The atoms then move, by 2.6 amu^½ Å in mass-weighted distance, and give 0.22 eV to phonons, so the emission peaks at 0.76 eV. Of that relaxation, 0.07 eV is the correction for the cell's size, mostly for the ions' polarisation beyond it. The motion and its forces are only those within the cell. By the forces that set off that motion, the phonons' mean energy is 26 meV, and so the Huang–Rhys factor is 8.6. That makes the band 0.18 eV wide at half its height in the cold, and 0.26 eV at 300 K. The two states' parabolas cross 0.64 eV up, which is the classical barrier to capture without light. Any error in HSE06's gap passes into these energies. Stiff modes rule the phonons' mean energy, so the Huang–Rhys factor is a lower bound. In our tests of an earlier version of this method in GaN, emission peaks were 0.15 to 0.9 eV too low, or 4 to 26% of its gap.", "That near the valence-band top, and at so high a charge, (+4/+2) and (+2/0) may not lie in the gap at all, given the error of the correction for the cell's size.", "The level (+4/+2) lies inside r²SCAN's own valence band, and would leave the gap if it moved with that edge to HSE06's. The charge −1 is stable by only 0.02 eV, which is within this method's error, so it may not be stable at all.", "The chemical potentials rest on energies at 0 K in r²SCAN+rVV10, by our DFT code, of the elements, the host and any competing phases, each relaxed within its symmetry and searched for lower magnetic states in small cells. Those phases were picked from lists of known and predicted crystals by earlier calculations and learned potentials' estimates, so one may have been missed. Unmeasured cells that seem to be only the host with a little of the guest weren't counted.", "The potentials depend on a compound of which our lists have no measured structure. If it isn't really so stable, the defect would usually cost less."], "on HSE06": ["Our DFT code then relaxed the perfect cell and seven of the defect's structures in HSE06, on the same lattice but without dispersion forces. The perfect cell's atoms moved by up to 0.02 Å, which gained 0.02 eV, and the defect's structures were given the same moves beforehand. The valence-band top and the gap of 1.64 eV are HSE06's by our DFT code for the crystal's own cell, whose atoms were relaxed likewise, but on a k-mesh and with its symmetry kept. That widened the gap by 0.02 eV.", "At each structure's end our DFT code searched for a lower electronic state, with the net spin free. The atoms were held in that search, so it can miss a state that is lower only once they have moved. For the states that count it found none more than 0.03 eV lower.", "With r²SCAN+rVV10, VASP also relaxed the states that are stable or nearly so in a larger supercell, of 144 atoms whose images lie 15.3 Å apart, and corrected them likewise. That changed their energies by +0.10 eV at +4, +0.12 eV at +3, +0.09 eV at +2, +0.09 eV at +1, +0.11 eV at 0, +0.05 eV at −1 and −0.03 eV at −2. In that cell they and the perfect crystal were last relaxed with four k-points in place of one, which by itself changed their energies by up to 0.08 eV, except that a state with a trapped or a widely spread carrier kept one, and takes that change from a state without it. HSE06 wasn't run in that cell, and its energies at those charges are given the same changes. Any other charge takes the change of the nearest one that was repeated.", "As the Fermi level rises through the gap, the defect's charge goes from +4 to +2, then +1, then 0, then −2. (+4/+2) lies 0.11 eV above the valence-band top and 1.53 eV below the conduction-band bottom. It takes more than one electron at once (negative U), and there the charge +3 lies 0.13 eV higher. (+2/+1) lies 0.33 eV above the valence-band top and 1.31 eV below the conduction-band bottom. (+1/0) lies 0.36 eV above the valence-band top and 1.27 eV below the conduction-band bottom. (0/−2) lies 0.69 eV above the valence-band top and 0.95 eV below the conduction-band bottom. It takes more than one electron at once, but there the charge −1 lies 0.07 eV higher, so near that a negative U isn't shown.", "Counting from the valence-band top, the study from r²SCAN+rVV10's energies, in HSE06's gap of 1.62 eV on r²SCAN's structure, has (+4/+2) at 0.06 eV; (+2/0) at 0.28 eV; (0/−1) at 0.59 eV; (−1/−2) at 0.64 eV.", "At a charge of −2, it has 4 Ge at 2.45 to 2.51 Å, where S had 3 Ge at 2.43 Å, and one Ge atom has moved 0.8 Å towards the defect's site. At a charge of 0, it has 3 Ge at 2.44 to 2.50 Å and 1 Se at 2.48 Å, where S had 3 Ge at 2.43 Å, and lies 0.7 Å off the site, and one Ge atom has moved 0.9 Å off its site. At a charge of +1, with one unpaired electron and 55% of the atoms' spin on three Ge, one Si and one S, it has 1 Se at 2.43 Å and 3 Ge at 2.45 to 2.50 Å, where S had 3 Ge at 2.43 Å, and lies 0.8 Å off the site, and one Ge atom has moved 1.0 Å off its site. At a charge of +2, it has 1 S at 2.24 Å, 1 Se at 2.41 Å and 2 Ge at 2.46 to 2.64 Å, where S had 3 Ge at 2.43 Å (of which 1 Ge is now 2.91 Å away), and lies 0.9 Å off the site, and one S atom has moved 0.9 Å towards the defect's site. At a charge of +4, it has 2 S at 2.41 Å and 3 Ge at 2.42 to 2.71 Å, where S had 3 Ge at 2.43 Å (of which 1 Ge is now 5.22 Å away), and lies 2.1 Å off the site, and one Ge atom has moved 0.8 Å away from the defect's site.", "The defect's own relaxation in HSE06 gained 0.02 eV at +4, 0.02 eV at +3, 0.02 eV at +2, 0.02 eV at +1, 0.02 eV at 0, 0.02 eV at −1 and 0.03 eV at −2.", "The following capture's numbers are only for information, and aren't settled, since one of its two states isn't counted as stable. At a charge of 0 the defect can capture an electron from the conduction-band bottom, which frees 0.88 eV. Its luminescence isn't settled, since with the atoms held the charge of −1 didn't stay on the defect, so these numbers are only for information. The atoms then move, by 13.8 amu^½ Å in mass-weighted distance, and give 0.89 eV to phonons, which is more than that, so it gives off no light. Of that relaxation, 0.02 eV is the correction for the cell's size, mostly for the ions' polarisation beyond it. The motion and its forces are only those within the cell. The two states' parabolas cross 0.00 eV up, which is the classical barrier to capture without light. Any error in HSE06's gap passes into these energies. This capture is at the level (0/−1), 0.75 eV above the valence-band top and 0.88 eV below the conduction-band bottom. That isn't among the levels above, since the state at a charge of −1 misses being stable by 0.07 eV where it comes nearest. In that state, with one unpaired electron and 42% of the atoms' spin on one Ge and one Si, it has 4 Ge at 2.45 to 2.52 Å, where S had 3 Ge at 2.43 Å, and one Ge atom has moved 0.7 Å towards the defect's site.", "That near the valence-band top, and at so high a charge, (+4/+2) may not lie in the gap at all, given the error of the correction for the cell's size.", "The charge +1 is stable by only 0.01 eV, which is within this method's error, so it may not be stable at all."], "on DD-RSH-CAM": ["Our DFT code then relaxed the perfect cell and seven of the defect's structures in DD-RSH-CAM, on the same lattice but without dispersion forces. The perfect cell's atoms moved by up to 0.01 Å, which gained 0.01 eV, and the defect's structures were given the same moves beforehand. The valence-band top and the gap of 1.57 eV are DD-RSH-CAM's by our DFT code for the crystal's own cell, whose atoms were relaxed likewise, but on a k-mesh and with its symmetry kept. That widened the gap by 0.01 eV. DD-RSH-CAM's share of exact exchange falls from 100% at short range to 9% at long range, which is the inverse of the crystal's electronic permittivity, and is half way between at 0.4 Å.", "A carrier is widely spread in the hybrid. In so small a cell such a hole's exchange with itself and the size correction tend to make its level too deep, and it may really be shallow. The levels beside a charge of +1 aren't settled.", "At each structure's end our DFT code searched for a lower electronic state, with the net spin free. The atoms were held in that search, so it can miss a state that is lower only once they have moved. For the states that count it found none more than 0.03 eV lower.", "With r²SCAN+rVV10, VASP also relaxed the states that are stable or nearly so in a larger supercell, of 144 atoms whose images lie 15.3 Å apart, and corrected them likewise. That changed their energies by +0.10 eV at +4, +0.12 eV at +3, +0.09 eV at +2, +0.09 eV at +1, +0.11 eV at 0, +0.05 eV at −1 and −0.03 eV at −2. In that cell they and the perfect crystal were last relaxed with four k-points in place of one, which by itself changed their energies by up to 0.08 eV, except that a state with a trapped or a widely spread carrier kept one, and takes that change from a state without it. DD-RSH-CAM wasn't run in that cell, and its energies at those charges are given the same changes. Any other charge takes the change of the nearest one that was repeated.", "As the Fermi level rises through the gap, the defect's charge seems to go from +4 to +2, then +1, then 0, then −2. (+4/+2) lies 0.14 eV above the valence-band top and 1.43 eV below the conduction-band bottom. It takes more than one electron at once (negative U), and there the charge +3 lies 0.15 eV higher. (+2/+1) isn't settled, and came out 0.33 eV above the valence-band top and 1.25 eV below the conduction-band bottom. (+1/0) isn't settled, and came out 0.39 eV above the valence-band top and 1.18 eV below the conduction-band bottom. (0/−2) lies 0.69 eV above the valence-band top and 0.88 eV below the conduction-band bottom. It takes more than one electron at once, but there the charge −1 lies 0.05 eV higher, so near that a negative U isn't shown.", "Counting from the valence-band top, the study from r²SCAN+rVV10's energies, in HSE06's gap of 1.6 eV, has (+4/+2) at 0.06 eV; (+2/0) at 0.28 eV; (0/−1) at 0.59 eV; (−1/−2) at 0.64 eV. That puts (+4/+2) 1.55 eV, (+2/0) 1.34 eV, (0/−1) 1.02 eV and (−1/−2) 0.98 eV below HSE06's conduction-band bottom.", "At a charge of −2, it has 4 Ge at 2.46 to 2.52 Å, where S had 3 Ge at 2.43 Å, and one Ge atom has moved 0.8 Å towards the defect's site. At a charge of 0, it has 3 Ge at 2.45 to 2.51 Å and 1 Se at 2.49 Å, where S had 3 Ge at 2.43 Å, and lies 0.7 Å off the site, and one Ge atom has moved 0.9 Å off its site. At a charge of +1, with one unpaired electron and 53% of the atoms' spin on three Ge, one Si and one S, it has 1 Se at 2.43 Å and 3 Ge at 2.46 to 2.51 Å, where S had 3 Ge at 2.43 Å, and lies 0.8 Å off the site, and one Ge atom has moved 1.0 Å off its site. At a charge of +2, it has 1 S at 2.24 Å, 1 Se at 2.41 Å and 2 Ge at 2.47 to 2.64 Å, where S had 3 Ge at 2.43 Å (of which 1 Ge is now 2.90 Å away), and lies 0.9 Å off the site, and one S atom has moved 0.9 Å towards the defect's site. At a charge of +4, it has 2 S at 2.41 Å and 3 Ge at 2.43 to 2.71 Å, where S had 3 Ge at 2.43 Å (of which 1 Ge is now 5.21 Å away), and lies 2.0 Å off the site, and one Ge atom has moved 0.8 Å away from the defect's site.", "The defect's own relaxation in DD-RSH-CAM gained 0.02 eV at +4, 0.02 eV at +3, 0.02 eV at +2, 0.02 eV at +1, 0.02 eV at 0, 0.02 eV at −1 and 0.03 eV at −2. At a charge of +1 a carrier has a wide orbital, which in so small a cell gains up to 0.15 eV too much by exchange with itself, so it may be bound that much less.", "The following capture's numbers are only for information, and aren't settled, since one of its two states isn't counted as stable. At a charge of 0 the defect can capture an electron from the conduction-band bottom, which frees 0.83 eV. Its luminescence isn't settled, since with the atoms held the charge of −1 didn't stay on the defect, so these numbers are only for information. The atoms then move, by 13.8 amu^½ Å in mass-weighted distance, and give 0.79 eV to phonons, so the emission peaks at 0.03 eV. That makes the band 0.15 eV wide at half its height in the cold, and 0.48 eV at 300 K. The two states' parabolas cross 0.00 eV up, which is the classical barrier to capture without light. Any error in DD-RSH-CAM's gap passes into these energies. This capture is at the level (0/−1), 0.74 eV above the valence-band top and 0.83 eV below the conduction-band bottom. That isn't among the levels above, since the state at a charge of −1 misses being stable by 0.05 eV where it comes nearest. In that state, with one unpaired electron and 39% of the atoms' spin on one Ge and one Si, it has 4 Ge at 2.46 to 2.53 Å, where S had 3 Ge at 2.43 Å, and one Ge atom has moved 0.7 Å towards the defect's site.", "That near the valence-band top, and at so high a charge, (+4/+2) may not lie in the gap at all, given the error of the correction for the cell's size."]}, "run_times": ["HSE06 single point, with a search for lower states, in our DFT code, 2 runs (64 atoms): 176 to 583 s each on 8 vCPUs (AMD EPYC, Intel Xeon).", "HSE06 relaxation, with a search for lower states, in our DFT code, 8 runs (64 atoms): 109 to 1,234 s each on 8 vCPUs (AMD EPYC, Intel Xeon).", "HSE06 band edges of the host in our DFT code, 2 runs (16 atoms): 18 to 26 s each on 16 vCPUs (AMD EPYC).", "HSE06 relaxation of the host's own cell in our DFT code (16 atoms): 64 s on 8 vCPUs (Intel Xeon).", "DD-RSH-CAM single point, with a search for lower states, in our DFT code, 2 runs (64 atoms): 337 to 1,159 s each on 8 vCPUs (AMD EPYC, Intel Xeon).", "DD-RSH-CAM relaxation, with a search for lower states, in our DFT code, 8 runs (64 atoms): 144 to 1,138 s each on 8 vCPUs (AMD EPYC, Intel Xeon).", "DD-RSH-CAM band edges of the host in our DFT code, 2 runs (16 atoms): 22 to 32 s each on 16 vCPUs (AMD EPYC).", "DD-RSH-CAM relaxation of the host's own cell in our DFT code (16 atoms): 215 s on 8 vCPUs (Intel Xeon).", "HSE06 single point of a reference in our DFT code, 2 runs (2 to 32 atoms): 7 to 44 s each on 8 vCPUs (AMD EPYC).", "r²SCAN+rVV10 single point, with a search for lower states, in our DFT code, 6 runs (64 atoms): 53 to 236 s each on 8 vCPUs (AMD EPYC, Intel Xeon).", "r²SCAN+rVV10 single point of a reference in our DFT code, 2 runs (2 to 32 atoms): 3 to 9 s each on 8 vCPUs (AMD EPYC, Intel Xeon).", "G₀W₀ of the host in our DFT code (16 atoms): 107 s on 16 vCPUs (Intel Xeon).", "G₀W₀ of a doped supercell in our DFT code, 2 runs (64 atoms): 85 to 86 s each on 16 vCPUs (Intel Xeon)."]}